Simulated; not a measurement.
{"step": "CHCCHCHCC* + O* → CCCHCHCC* + OH*", "face": "Mo(110)", "about": "Part of a network of reactions for the thermal atomic layer deposition of Mo on itself. The slab was cut from the crystal at rev-vdW-DF2's lattice (a = 3.149 Å), and is 6.7 Å thick, with its lowest 50% of atoms held. In rev-vdW-DF2's tests of this slab with Cl, CO and an adatom, a finer k-mesh than the energies' moved an energy of adsorption by up to 0.03 eV (1.5%), a wider cell (where the site was the same) by 0.02 eV (0.8%), and more held layers by 0.02 eV (0.9%), where the percentages are of those energies' mean size. ", "method": "Plane-wave PAW DFT in our DFT code. rev-vdW-DF2 made the structures and vibrations, from starts that learned potentials proposed, and r²SCAN+rVV10, optB88-vdW and RPBE are single points on those structures. optB88-vdW is close kin to rev-vdW-DF2, so their agreement shows little, and RPBE has no dispersion, so it binds large fragments too weakly. A star marks what is adsorbed. Each fragment is alone in its cell on a clean face, where a film that grows is crowded and rough. Energies are electronic, with no zero-point energy unless they say so. The slab is Mo64, with its lowest 32 atoms held, in a cell of 1.12 nm² by 22.5 Å, with a dipole correction. Its k-mesh is 2×2 shifted for structures and 3×3 for energies, which are extrapolated from a Gaussian smearing of 0.2 eV. Each energy had a search for lower electronic states. rev-vdW-DF2's also tested for a magnet, and the other methods have spin only where it found one. Wavenumbers are with the slab held still, so by the reduced mass the stretch of a bond to one of its atoms is too low, by up to about half where that atom is much the lighter. Reactants and products are each at their lowest found, and apart, from runs that aren't among those timed here. Atoms count as bonded within 1.22 times the sum of their covalent radii plus 0.1 Å, and hollows of different stacking aren't told apart.", "search": "The learned potential PET-MAD began 18 scans and 40 guesses with the bonds half made, and refined the lowest, which it also tried at 24 other places. Another learned potential climbed from 32 copies of the lowest tops. DFT tried 2 of the lowest paths, and a lower one may exist. Moves between sites and conformers are taken to be faster than the step. One calculator jumped between all these structures, which is the likely cause of any warning on its trajectory's energy.", "known_errors": ["Against 15 barriers of small molecules on Ru, Rh, Ir and NiAl, derived from measurements (three are those of functionals that match molecular beams, one of them RPBE), the mean absolute error was 0.41 eV (46% of the mean size) in rev-vdW-DF2, 0.50 (55%) in r²SCAN+rVV10, 0.35 (39%) in optB88-vdW and 0.16 (18%) in RPBE. On average rev-vdW-DF2 put the 7 from the gas 0.56 eV (77%) too low, the 5 splittings on the surface 0.29 eV (31%) too low and the 3 recombinations 0.28 eV (22%) too high. In rev-vdW-DF2, 29 differences between them of over 0.2 eV (0.87 on average) were 58% off, and 86% had the right sign. So rev-vdW-DF2 missed our pass mark (0.2 eV and 25%, with differences under 50% off and 85% right in sign). RPBE met it. Trends between faces are barely tested. No measured case had a halogen, a precursor or a large ligand, or was on Mo or a silicide.", "A random 162 steps were searched again on PET-MAD alone, about three times as hard and from another seed. In rev-vdW-DF2 its top was over 0.1 eV lower (about 14% of a typical barrier) in 24, and that much higher in 11. Only 10 of the lower ones were converged saddles that lead to the products, and those were at most 0.5 eV lower.", "As a test of the program alone, VASP made r²SCAN+rVV10 single points on the same structures for 1099 steps of smaller fragments without spin. Its barriers differed from our DFT code's by a mean 0.004 eV (0.6% of their mean size), and by at most 0.03."], "outcome": "The top is a saddle that was converged on DFT's forces, with a negative curvature along its mode. DFT relaxations from its two sides gave the structures before and after it. Those could stop at 0.05 eV/Å, so either may be a shelf and no true minimum.", "top_above_the_reactants_eV": {"rev-vdW-DF2": 1.85, "r²SCAN+rVV10": 1.94, "optB88-vdW": 1.94, "RPBE": 1.92, "range": "0.09 eV, 5% of their mean size (0.09 eV without RPBE)"}, "reaction_energy_eV": {"rev-vdW-DF2": 1.17, "r²SCAN+rVV10": 1.17, "optB88-vdW": 1.19, "RPBE": 1.19, "range": "0.02 eV, 2% of their mean size (0.02 eV without RPBE)", "signs": "agree"}, "rates": {"about": "By transition-state theory, at kT/h over the highest in free energy of the top and the two sides, with no tunnelling, diffusion or count of equivalent paths. Where two fragments meet, a constant is per site, and is to be multiplied by both coverages. The adsorbate's atoms vibrate harmonically on a rigid slab, with imaginary modes and those under 50 cm⁻¹ raised to that, which understates the entropy of what is loosely bound.", "°C": [200, 300, 400], "forward": {"rev-vdW-DF2_zero_point_change_to_the_top_eV": -0.15, "rev-vdW-DF2_prefactor_over_the_top_at_300_°C_per_s": "1.0e+13", "log10_rate_constant_per_s": {"rev-vdW-DF2": [-5.2, -2.0, 0.3], "r²SCAN+rVV10": [-6.1, -2.7, -0.3], "optB88-vdW": [-6.2, -2.8, -0.4], "RPBE": [-5.9, -2.6, -0.2], "range": [1.0, 0.8, 0.7], "range_without_RPBE": [1.0, 0.8, 0.7]}}, "backward": {"rev-vdW-DF2_zero_point_change_to_the_top_eV": -0.15, "rev-vdW-DF2_prefactor_over_the_top_at_300_°C_per_s": "5.9e+12", "log10_rate_constant_per_s": {"rev-vdW-DF2": [7.1, 8.1, 8.8], "r²SCAN+rVV10": [6.2, 7.4, 8.2], "optB88-vdW": [6.4, 7.5, 8.3], "RPBE": [6.6, 7.7, 8.5], "range": [0.9, 0.7, 0.6], "range_without_RPBE": [0.9, 0.7, 0.6]}}}, "in_rev-vdW-DF2": {"apart": {"CHCCHCHCC*": "C to 3 Mo (×4)", "O*": "O to 3 Mo", "CCCHCHCC*": "C to 3 Mo (×4)", "OH*": "O to 3 Mo"}, "along_the_path": {"before": {"eV_against_the_top_on_the_structures_mesh": -1.77, "parting_C8–H9_Å": 1.1, "forming_H9–O10_Å": 2.79, "bonded": "C to 3 Mo (×4); O to 3 Mo"}, "top": {"eV_against_the_top_on_the_structures_mesh": 0.0, "parting_C8–H9_Å": 1.54, "forming_H9–O10_Å": 1.25, "bonded": "C to 3 Mo (×4); H to 1 Mo; O to 3 Mo"}, "after": {"eV_against_the_top_on_the_structures_mesh": -0.66, "parting_C8–H9_Å": 3.22, "forming_H9–O10_Å": 0.97, "bonded": "C to 3 Mo (×4); O to 3 Mo"}}, "at_the_top": {"bonds_to_the_slab_Å": {"C1–Mo(s)": [2.05, 2.17, 2.17], "C2–Mo(s)": [2.21, 2.36, 2.38], "C7–Mo(s)": [2.23, 2.34, 2.34], "C8–Mo(s)": [2.11, 2.18, 2.21], "H9–Mo(s)": [2.04], "O10–Mo(s)": [2.1, 2.14, 2.21]}, "own_bonds_Å": {"C1–C2": 1.42, "C2–C3": 1.46, "C3–C5": 1.37, "C5–C7": 1.46, "C7–C8": 1.43, "H9–O10": 1.25}, "bader_charge_e": -3.27, "bader_charges_e": {"C1": -0.82, "C2": -0.49, "C3": 0.0, "C5": 0.0, "C7": -0.48, "C8": -0.88, "O10": -1.12}, "work_function_eV": {"clean": 4.84, "with_it": 4.62}, "d_band_centre_of_the_bonded_atoms_when_clean_eV": -0.21, "largest_move_of_a_slab_atom_Å": 0.16, "wavenumbers_cm-1": "1588i 124 249 296 311 317 323 352 369 382 418 442 448 515 551 610 720 749 870 894 913 986 1147 1221 1243 1351 1377 1462 3034 3053", "structure_Å": "C1 0.00 0.00 1.38; C2 -1.15 0.80 1.64; C3 -1.79 1.21 2.88; H4 -1.36 0.88 3.83; C5 -2.93 1.98 2.89; H6 -3.38 2.26 3.84; C7 -3.55 2.45 1.65; C8 -4.75 3.22 1.44; H9 -6.24 3.22 1.81; O10 -7.42 3.24 1.40; Mo(s) -1.44 -0.93 0.04; Mo(s) 1.36 -0.93 0.15; Mo(s) 0.38 1.67 0.04; Mo(s) -2.32 1.65 -0.03; Mo(s) -4.98 1.56 0.03; Mo(s) -3.27 4.18 0.09; Mo(s) -5.97 4.30 0.10; Mo(s) -7.73 1.64 0.08; Mo(s) -8.74 4.25 0.06"}}, "run_times": ["a search for a fragment's poses with the learned potential PET-MAD (73 atoms): 548 s on 16 vCPUs (Intel Xeon).", "a search for a step's saddles with the learned potential PET-MAD (74 atoms): 1,009 s on 16 vCPUs (Intel Xeon).", "rev-vdW-DF2 search for a saddle and its ends in our DFT code, with the learned potential PET-MAD choosing the steps (74 atoms): 2,076 s on 16 vCPUs (Intel Xeon).", "rev-vdW-DF2 relaxation of a slab in our DFT code (64 atoms): 29 s on 16 vCPUs (AMD EPYC).", "rev-vdW-DF2 single point on a slab in our DFT code, with a search for lower electronic states, 3 runs (64 to 74 atoms): 19 to 299 s each on 16 vCPUs (AMD EPYC, Intel Xeon).", "r²SCAN+rVV10 single point on a slab in our DFT code, with a search for lower electronic states, 2 runs (64 to 74 atoms): 123 to 312 s each on 16 vCPUs (AMD EPYC, Intel Xeon).", "optB88-vdW single point on a slab in our DFT code, with a search for lower electronic states, 2 runs (64 to 74 atoms): 37 to 54 s each on 16 vCPUs (AMD EPYC, Intel Xeon).", "RPBE single point on a slab in our DFT code, with a search for lower electronic states, 2 runs (64 to 74 atoms): 32 to 44 s each on 16 vCPUs (AMD EPYC).", "searches for saddles and their ends with a learned potential, and not DFT (74 atoms): 17 s on one shared H100.", "rev-vdW-DF2 force constants of an adsorbate by finite differences in our DFT code, 2 runs (74 atoms): 579 to 790 s each on 16 vCPUs (Intel Xeon)."]}